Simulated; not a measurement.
{"formula": "Ni2TaGa", "space_group": "P6_3/mmc", "property": "optical response and colour of a metal", "method": {"name": "r²SCAN", "program": "dft", "known_error": "In our tests on 21 metals, its reflectance near 633 nm missed the measured one by 4 percentage points in the median, but by 19 to 28 in copper, TiN and AuAl₂, and in an earlier test by 38 in VN."}, "notes": ["The spectrum is that of independent particles, without local fields or spin–orbit coupling. The free electrons' damping isn't calculated, but taken as 0.1 eV. The transitions between bands are smeared by 0.1 eV, and their lifetimes, which would smooth peaks and dips, are left out.", "A reflectance is a flat surface's at normal incidence, and the colour is that of its mirror reflection in daylight. They and ε are means over polarisations. The film is free-standing and has that mean ε, and the sunlight is AM1.5G. The sphere is far smaller than the wavelength, and a value for a range is a mean over photon energy. The dip is the lowest clear local minimum from 390 to 750 nm, and its place is only rough.", "These are the figures of the magnetic order that is given, and can change much with that order. The plasma energy and colour can be far off if the moments are false.", "The lowest plasmon is taken as the first energy at which ε₁ rises through zero with an ε₂ under 2, or under 5 if that zero is sharp. The strongest peak of energy loss can lie far higher. Over 8 eV ε₁ often grazes zero, so the plasmon can be many eV wide, and another zero could have counted. Its energy hasn't been tested against measurement."], "caution": "The crystal's structure or ground state is in some doubt; see the notes after the results.", "structure": {"cell": {"a": 4, "c": 7.663}, "sites": [["Ni", "4f", "1/3", "2/3", 0.5878], ["Ta", "2c", "1/3", "2/3", 0.25], ["Ga", "2a", 0, 0, 0]], "relaxed_in": "r²SCAN", "starting_structure": "a calculated one from the Alexandria database"}, "values": {"unscreened_plasma_energy_of_free_electrons_eV": 2.93, "least_unscreened_plasma_energy_over_polarisations_eV": 2.21, "polarisation_of_plasmon_and_onset": "across c", "lowest_plasmon_eV": 16.28, "interband_onset_eV": null, "reflectance_percent": {"450 nm": 53, "550 nm": 55, "633 nm": 47, "650 nm": 45}, "permittivity_at_633_nm": {"ε1": 21, "ε2": 15}, "dip_in_reflectance": {"wavelength_nm": 420, "reflectance_percent": 50}, "interband_ε2": {"0.5 eV": 15, "0.75 eV": 18, "1 eV": 33, "1.25 eV": 23, "1.5 eV": 12, "2 eV": 16, "3 eV": 21, "5 eV": 12}, "colour_CIELAB": {"L*": 78, "a*": -6, "b*": 0, "C*": 6}, "sunlight_absorbed_by_an_opaque_piece_percent": 49, "daylight_through_a_10_nm_film_percent": 16, "width_of_hyperbolic_range_eV": 0.0, "absorption_of_a_small_sphere_in_water_um2_per_um3": {"400 to 700 nm": 8.0, "700 to 1350 nm": 4.4}, "mean_interband_ε2_from_800_to_2500_nm": 21}, "ground_state": {"method": "r²SCAN", "program": "dft", "energy_above_hull_meV_per_atom": 0, "magnetic_order": "ferromagnetic", "kind_of_order_is_decided_in_this_method": false}, "notes_on_the_results": {"notes": ["The free electrons' plasma energy is 2.93 eV (3.2 across c and 2.2 along c). The plasmon is given for light polarised across c, where the crystal conducts best. That polarisation's ε₁ first rises through zero at 0.53 eV, but with an ε₂ of 25 that is too damped to count as a plasmon. The lowest zero that is sharp, or has little loss, is the plasmon at 16.28 eV.", "Up to 8 eV, the mean ε₂ of the transitions between bands has local peaks of 34 at 1.0 eV and 28 at 2.4 eV. For light polarised across c, the ε₂ of the transitions between bands is already over 1 at 0.3 eV, the lowest energy that is looked at, so no onset is given. A clear window, in which it stays under 1 just above the plasmon, is looked for only where the plasmon lies under 5 eV.", "Between 0.5 and 5 eV, a small sphere of it in water absorbs with its most prominent peak at 1.36 eV, where its cross-section for each volume is 7.0 μm² per μm³ and ε is 3.9 + 16i for the polarisation that absorbs most. By 5 eV that cross-section has risen further, to 45. The sphere's plasmon needs ε₁ near −3.5 and a small ε₂.", "From 3.91 eV to 4.48 eV, ε₁ is negative for one polarisation and positive for another, and that is the widest of several such stretches. But to count as hyperbolic it has to be larger in size than ε₂ in both, and no such range is 0.05 eV wide. Within that stretch it comes nearest at 4.32 eV, where ε is 0.77 + 15i across c and −3.6 + 13i along c.", "The remaining notes are on the crystal's structure and ground state.", "The magnetic order is undecided, since the lowest states are too close to rank with confidence. DFT often gives a metal weak moments that the real one lacks, so this one's may not be real."]}, "run_times": {"this_property": ["r²SCAN single point with independent-particle optics (8 atoms, 1,008 k-points, 128 bands, k·p interpolation between the k-points, spin-polarised): 4.2 min on 4 vCPUs (Intel Xeon)."]}}